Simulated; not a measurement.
{"formula": "AgGaSe2", "space_group": "I-42d", "property": "the electronic and static permittivities, Born charges and optical vibrations at Γ", "method": {"name": "the dielectric response, starting from the crystal as relaxed in LDA", "program": "our DFT code", "as_run": ["Our DFT code calculated the response to a field and the vibrations at Γ by perturbation theory in LDA, for the relaxed crystal. The k-mesh may be coarse for the vibrations. It wasn't refined further, since a small error in their forces would change the static permittivity by under 4%."], "in_general": "Perturbation theory gives the electronic permittivity and, except in most magnets, the Born charges. Where it can't take the ground state's functional, another stands in. Harmonic vibrations give the ions' part. Against measurements, r²SCAN's electronic permittivity was typically 5% off (HSE06's 2%), at worst 31% high or 66% low, and the top frequency 3%. Across 120 crystals, r²SCAN's static permittivity was typically 4% off below 20, and 21% above. Our DFT code gives the electrons' response and force constants. A repeat uses VASP. Our own scripts take slopes where runs give only forces or Berry phases, impose symmetry and sum rules, find the modes, and apply Gonze and Lee's formulas.", "caveats": ["In our tests r²SCAN's ε∞ was 7% above measurement in GaAs, but 29% in Cu₂O, whose band edge has d states."]}, "notes": ["Our DFT code calculated the response to a field and the vibrations at Γ by perturbation theory in LDA, for the relaxed crystal. The k-mesh may be coarse for the vibrations. It wasn't refined further, since a small error in their forces would change the static permittivity by under 4%."], "caution": "Some of these results are doubtful; see the notes after them.", "structure": {"cell": {"a": 5.836, "c": 11.023}, "sites": [["Ag", "4a", 0, 0, 0], ["Ga", "4b", 0, 0, 0.5], ["Se", "8d", 0.2735, 0.25, 0.125]], "relaxed_in": "LDA", "starting_structure": "a measured one from the Crystallography Open Database"}, "values": {"electronic_permittivity": null, "static_permittivity": null, "refractive_index": null, "birefringence": null, "lowest_optical_vibration_at_Γ_in_cm⁻¹": null, "highest_vibration_at_Γ_without_the_longitudinal_shift_in_cm⁻¹": null, "highest_vibration_at_Γ_with_the_longitudinal_shift_in_cm⁻¹": null}, "notes_on_the_results": {"notes": ["This tool's values are printed only as calculated, and are too unsure to count as results. In LDA the least direct gap is only 0.19 eV, which is under the limit that we set for relying on the response to a field. The response to a field didn't converge with the k-points. Our DFT code puts the error of ε∞ at 12.", "Electronic permittivity ε∞, with the ions held: 10.63 in the plane of a and b and 11.69 along c, with a mean of 10.99. Well below the gap and above the vibrations, the mean gives a refractive index of 3.314, and the birefringence is 0.159, with the higher index for a field along c. In LDA, whose gaps are usually too narrow, the least direct gap is only 0.19 eV, so the index and the figures that follow from it may be too large. In our tests r²SCAN's ε∞ was 7% above measurement in GaAs, but 29% in Cu₂O, whose band edge has d states.", "Born charges in e, as means over directions: Ag +1.15, Ga +2.69, Se −1.92 (principal values −2.87, −1.63 and −1.25).", "Static permittivity, with the ions free and the cell held: 13.1 in the plane of a and b and 14.5 along c, with a mean of 13.5. Of the 2.54 that the ions add to the mean, 1.08 comes from the vibration at 241 cm⁻¹ (kinetic energy 60% Ga and 40% Se), 0.52 from that at 244 cm⁻¹ (58% Se and 42% Ga) and 0.40 from that at 166 cm⁻¹ (69% Se and 24% Ag). The lowest vibration that adds 0.1 or more is at 27 cm⁻¹ (63% Ag and 32% Se), and adds 0.11. The polar vibrations' mean frequency, weighted by what each adds and taken over inverse squares, is 110 cm⁻¹.", "Optical vibrations at Γ, without the longitudinal shift, in cm⁻¹: 27* (×2), 57*, 62, 82* (×2), 140* (×2), 159, 166*, 169, 176* (×2), 180, 200, 241* (×2), 241, 243* (×2), 244*. Those marked * are infrared-active. The lowest one's kinetic energy is 63% Ag and 32% Se, and the highest one's 58% Se and 42% Ga. With the field that a long polar wave brings, the highest frequency in any direction is 261 cm⁻¹."], "on_the_method": {"caveats": ["This tool's values are printed only as calculated, and are too unsure to count as results.", "In LDA, whose gaps are usually too narrow, the least direct gap is only 0.19 eV, so the index and the figures that follow from it may be too large."]}}, "run_times": {"this_calculation": ["Our DFT code, LDA DFPT Γ-point phonons, permittivity and Born charges with their ground state (8 atoms, 200 k-points, 800-point k-mesh for the field's response in a reduced basis): 2.1 min on 16 vCPUs (AMD EPYC).", "Our DFT code, LDA DFPT permittivity and Born charges with their ground state (8 atoms, 800 k-points, 1,920-point k-mesh for the field's response in a reduced basis): 16 min on 32 vCPUs (Intel Xeon).", "Together these used 9.0 vCPU-hours."]}}